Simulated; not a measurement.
{"formula": "Hf3N4", "space_group": "I-43d", "property": "relaxed structure and ground state", "method": {"name": "SCAN", "program": "VASP 6.6.1", "in_general": "The crystal is relaxed with density functional theory in VASP, a plane-wave PAW code, using SCAN, a meta-GGA functional, with spin. DFT starts from a learned potential's guess (PET-MAD or PET-OMat) where that lies near the starting structure, and from the starting structure too where the guess goes far. A few collinear magnetic orders are tried wherever a moment survives, and the relaxation keeps the starting symmetry unless such an order lowers it. All this is at 0 K, for perfectly ordered crystals, without zero-point energy, spin–orbit coupling, a Hubbard U or long-range dispersion forces. VASP gives the energies, forces and stresses, and our own optimiser moves the atoms and the cell, with the stress corrected for the finite cutoff."}, "structure": {"cell": {"a": 6.671}, "sites": [["Hf", "12a", 0.375, 0, 0.25], ["N", "16c", 0.0668, 0.0668, 0.0668]], "relaxed_in": "SCAN", "starting_structure": "a measured one from the Crystallography Open Database", "before_relaxation": {"space_group": "I-43d", "cell": {"a": 6.701}, "sites": [["Hf", "12a", 0.375, 0, 0.25], ["N", "16c", 0.063, 0.063, 0.063]]}}, "values": {"volume_Å3_per_atom": 10.6, "density_g_per_cm3": 13.23, "formation_energy_eV_per_atom": -1.746, "band_gap_eV": 1.24, "least_direct_gap_eV": 1.24, "magnetic_order": "none"}, "measured": ["Measured at an unlisted temperature: a = 6.701 Å (Zerr et al., Nature Materials, 2003; COD 1533300). That crystal was made under high pressure. The relaxed volume is 1.3% smaller. In the measured cell, the relaxed fractional coordinates put every atom within 0.05 Å of its measured place."], "notes_on_the_results": {"notes": ["Relaxed Hf₃N₄: space group I-43d, 14 atoms in the primitive cell, 10.60 Å³ per atom, 13.23 g/cm³", "Neighbours: Hf has 8 N (4 at 2.19 and 4 at 2.43 Å) and 12 Hf (8 at 3.12 and 4 at 3.73 Å). N has 6 Hf (3 at 2.19 and 3 at 2.43 Å).", "Formation energy: −1.746 eV per atom, from hcp Hf (space group P6_3/mmc) and N₂ molecules.", "Magnetism: no moments survive from a start with parallel spins.", "Band gap (SCAN): 1.24 eV, direct, at Γ."]}, "run_times": {"this_calculation": ["VASP, SCAN single point, 2 runs (14 atoms): 2.3 min (5×5×5 k-mesh) and 4.7 min (32 k-points, spin-polarised, light settings) on 4 vCPUs (AMD EPYC).", "The learned potential PET-OMat, finite-difference Hessian to precondition DFT's relaxation (14 atoms): 8 s on 4 vCPUs (AMD EPYC).", "VASP, SCAN relaxation (14 atoms, 32 k-points, 3 steps): 4.0 min on 16 vCPUs (AMD EPYC).", "VASP, SCAN single point with band energies (14 atoms, 4×4×4 k-mesh, bands at 34 k-points): 5.0 min on 4 vCPUs (AMD EPYC).", "Together these used 1.9 vCPU-hours."]}}